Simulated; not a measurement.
{"formula": "NbO2F", "space_group": "Ima2", "property": "effective masses", "method": {"name": "r²SCAN without spin–orbit coupling or phonons, as the bare bands' conductivity masses, averaged over each edge's carriers at 300 K", "program": "The DFT code and BoltzTraP2 26.3.1", "known_error": "In our tests against HSE06 with spin–orbit coupling, r²SCAN's mean masses were 8% off for the electrons of 12 semiconductors and 13% off for the holes of nine, which were mostly too light."}, "notes": ["A carrier's mass is the harmonic mean over directions.", "The distance to the next band is the least at one k-point, among the states within 0.1 eV of the edge.", "Values are capped at 50 mₑ. A heavier mass is only rough, and the interpolation's noise can make it far too light.", "The remaining notes are on the crystal's structure and ground state.", "The gap in r²SCAN is typically 20 to 30% too narrow, by our tests."], "structure": {"cell": {"a": 5.625, "b": 5.569, "c": 7.643}, "sites": [["Nb", "4b", 0.25, 0.218, 0], ["O", "4a", 0, 0, 0.0402], ["O", "4b", 0.25, 0.1971, 0.7618], ["F", "4a", 0, 0, 0.4856]], "relaxed_in": "r²SCAN", "starting_structure": "a calculated one from the Alexandria database"}, "values": {"electron_mass_mₑ": 0.79, "electron_masses_by_direction_mₑ": {"along a": 0.42, "along b": 0.71, "along c": "over 50"}, "electron_density_of_states_mass_mₑ": 2.7, "effective_density_of_conduction_states_at_300_K_per_cm3": 1.1e+20, "conduction_bottom_at": "Γ", "distance_to_the_next_conduction_band_eV": 0.4, "hole_mass_mₑ": 2.4, "hole_masses_by_direction_mₑ": {"along c": 1.9, "along a": 2.8, "along b": 2.9}, "hole_density_of_states_mass_mₑ": 6.7, "effective_density_of_valence_states_at_300_K_per_cm3": 4.3e+20, "valence_top_at": "Γ", "distance_to_the_next_valence_band_eV": 0.01}, "ground_state": {"method": "r²SCAN", "program": "dft", "energy_above_hull_meV_per_atom": 37, "magnetic_order": "none"}, "notes_on_the_results": {"notes": ["Electrons, whose edge lies at Γ: 0.42 mₑ along a, 0.71 along b and 180 along c, with a harmonic mean of 0.79. Their density-of-states mass, with all bands and valleys, is 2.70 mₑ. At the edge's own wavevector, the next band lies 0.48 eV higher. Among the states within 0.1 eV of the edge, that vertical distance falls to about 0.40 eV.", "The remaining notes are on the crystal's structure and ground state.", "The crystal lies 37 meV per atom above another structure of this formula, one from our own calculations in space group P3_121."]}, "run_times": {"this_property": ["r²SCAN single point with band energies, 2 runs (8 atoms, 4×4×4 k-mesh): 10 s (bands at 77 k-points) and 15 s (bands at 130 k-points) on 4 vCPUs (AMD EPYC).", "r²SCAN single point with band energies, 4 runs (8 atoms, 4×4×4 k-mesh): from 9 s to 12 s (both of those: bands at 320 k-points) on 16 vCPUs (AMD EPYC), summing to 42 s.", "BoltzTraP2, band interpolation and Boltzmann transport (8 atoms, 5 bands, 710 irreducible k-points): 28 s on 4 vCPUs (AMD EPYC).", "Together these used 15 vCPU-minutes."]}}